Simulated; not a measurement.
{"material": "amorphous Hf₇₄La₂₆ oxynitride with 41% N", "family": "amorphous high-κ oxides", "design": {"base": "Hf", "second": "La", "second_percent": 26, "third": null, "third_percent": 0, "fourth": null, "fourth_percent": 0, "nitrogen": 41}, "nominal_atomic_percent": {"Hf": 29.0, "La": 10.19, "N": 24.93, "O": 35.88}, "method": "One cell of this glass, which learned potentials quenched from the melt and DFT then relaxed. One cell's values scatter about the glass's. Springs kept the hot anions from pairing. So fast a quench leaves more disorder than a real glass has, and the composition may really crystallise or unmix. VASP then calculated the cells in r²SCAN+rVV10 at one k-point, without spin. A cell counts as relaxed if no force is over 0.15 eV/Å. A learned potential proposes how the ions follow a strain or a field, and directions in which it slides are pinned. That can leave one cell's modulus a fifth too high. The moduli are Voigt's averages, an upper bound. Neighbours are counted within 1.32 times the cation's usual distance to its three nearest anions, and their means are over the cations. The mean bond length averages each kind of bond's median. The formation energy is from the elements' crystals and molecules, whose runs had their own cutoff and k-meshes, with no correction. The electrons' responses are plain r²SCAN's. The spectrum is of independent electrons on a finer mesh, with the empty bands raised by HSE06's shift. Tauc's line is fitted where α is 30,000 to 200,000 per cm, and no gap is given where it ends well below the cells' lowest transitions. The index is at 633 nm, from ε∞ in a finite field, with that spectrum's dispersion.", "check_against_measurements": {"summary": "Against measurements on dense films and bulk glasses of oxides and oxynitrides, this method's mean error, and its root-mean-square error in a change, were: density 1% low and 5% (45 cases); Young's modulus 18% low and 21% (29 cases); index 1% high and 3% (34 cases); dielectric constant κ 3% low and 37% (76 cases); Tauc gap 13% low and 23% (31 cases, and 1 with no value). Over amorphous materials of all sorts, they were 1% high and 2% for 50 bond lengths, and 1% high and 13% for 53 coordination numbers. No formation energy or thermal conductivity was compared.", "properties": {"density": {"bar": "met", "least_change_taken_as_resolved": "12%"}, "Young's modulus": {"bar": "missed, with an error in a change of 21% (23% among films), against a bar of 11% and 64% for predicting no change", "least_change_taken_as_resolved": "26%"}, "refractive index": {"bar": "missed, with an error in a change of 4.1% among films, against a bar of 3.5% and 19% for predicting no change", "least_change_taken_as_resolved": "7%"}, "dielectric constant κ": {"bar": "missed, with an error in a change of 37% (45% among films), against a bar of 15% and 90% for predicting no change", "least_change_taken_as_resolved": "57%"}, "Tauc gap": {"bar": "missed, with an error in a change of 23%, against a bar of 9% and 39% for predicting no change", "least_change_taken_as_resolved": "26%"}, "mean bond length": {"bar": "missed, with an error in a change of 2.7% among films, against a bar of 2% and 22% for predicting no change", "least_change_taken_as_resolved": "4%"}, "mean coordination number": {"bar": "missed, with an error in a change of 13% (15% among films), against a bar of 10% and 69% for predicting no change", "least_change_taken_as_resolved": "17%"}}}, "atoms_in_the_cell": {"Hf": 28, "La": 10, "N": 24, "O": 35}, "density_g_per_cm3": 8.523, "youngs_modulus_gpa": 90.789, "mean_coordination": 5.684, "mean_bond_length_angstrom": 2.229, "formation_energy_ev_per_atom": -2.841, "static_dielectric_constant": 20.725, "refractive_index": 2.336, "tauc_gap_ev": 3.318, "bulk_modulus_gpa": 82.27, "shear_modulus_gpa": 34.492, "electronic_dielectric_constant": 5.154, "hse06_gap_between_levels_at_gamma_ev": 3.285, "failures": [], "structure_from_the_learned_potential": {"cubic_cell_side_angstrom": 11.235, "positions_angstrom": {"Hf": [[11.2, 1.42, 0.759], [3.967, 9.254, 10.71], [0.292, 4.523, 9.198], [6.353, 6.146, 3.615], [9.275, 6.998, 9.728], [6.064, 3.11, 2.239], [8.356, 0.665, 2.077], [1.776, 8.584, 7.904], [7.072, 5.727, 7.551], [7.286, 9.424, 7.611], [8.481, 3.695, 10.952], [4.392, 8.731, 2.648], [3.616, 5.364, 8.817], [8.702, 2.424, 7.981], [9.625, 9.616, 3.896], [9.093, 10.34, 9.885], [6.896, 9.014, 0.388], [3.145, 4.707, 3.915], [10.991, 1.366, 3.987], [10.641, 0.177, 6.982], [4.251, 0.019, 7.567], [5.965, 5.961, 11.142], [0.672, 7.172, 3.881], [1.981, 9.907, 5.116], [1.474, 11.203, 9.802], [2.799, 6.376, 1.322], [9.852, 8.083, 6.711], [8.714, 6.77, 1.804]], "La": [[0.175, 8.88, 1.067], [5.97, 0.919, 10.664], [2.816, 3.152, 11.139], [4.307, 7.379, 5.949], [3.146, 1.056, 2.784], [1.834, 2.875, 6.628], [6.386, 10.585, 4.544], [9.72, 4.63, 5.552], [0.006, 4.412, 2.031], [5.474, 3.392, 5.899]], "N": [[5.162, 10.027, 1.022], [0.875, 6.71, 1.736], [8.216, 5.524, 3.324], [10.893, 11.041, 10.671], [9.145, 8.714, 8.604], [7.681, 3.749, 6.856], [3.678, 6.746, 3.123], [9.985, 7.924, 2.847], [3.929, 5.611, 10.842], [3.644, 10.17, 3.868], [6.674, 4.112, 0.555], [6.879, 1.499, 3.228], [6.057, 10.893, 6.854], [9.017, 0.28, 8.185], [5.267, 4.38, 3.522], [3.132, 9.707, 6.919], [0.431, 3.244, 11.084], [1.99, 9.265, 9.797], [8.447, 9.136, 5.741], [6.604, 7.183, 1.516], [2.292, 3.901, 8.935], [10.294, 0.147, 2.451], [8.964, 8.368, 0.068], [0.233, 9.428, 6.802]], "O": [[2.532, 4.39, 1.867], [1.317, 0.666, 5.125], [3.159, 2.72, 4.351], [4.659, 2.07, 1.223], [9.837, 0.119, 5.092], [10.337, 2.206, 6.662], [7.521, 2.324, 9.699], [7.931, 10.03, 2.859], [2.049, 0.824, 0.304], [1.137, 0.826, 8.045], [2.052, 7.835, 5.27], [1.113, 5.148, 4.124], [9.022, 6.311, 7.545], [0.634, 9.379, 3.662], [5.466, 7.983, 10.437], [2.943, 6.977, 7.931], [6.937, 9.989, 9.648], [11.207, 6.469, 9.546], [5.352, 4.78, 8.132], [6.271, 5.884, 5.651], [6.268, 7.727, 7.548], [9.42, 5.446, 0.373], [9.593, 3.786, 9.184], [0.257, 4.493, 7.228], [1.011, 2.0, 2.448], [3.547, 4.947, 5.901], [9.208, 2.288, 0.965], [4.072, 11.118, 9.611], [7.453, 5.917, 9.7], [10.584, 6.829, 5.337], [10.208, 3.131, 3.845], [2.978, 8.462, 1.039], [5.789, 8.256, 4.071], [3.969, 1.888, 7.078], [7.863, 11.084, 0.336]]}}, "structure_relaxed_by_dft": {"cubic_cell_side_angstrom": 11.237, "positions_angstrom": {"Hf": [[11.199, 1.412, 0.75], [3.974, 9.266, 10.713], [0.286, 4.515, 9.197], [6.35, 6.161, 3.627], [9.283, 6.977, 9.714], [6.088, 3.129, 2.252], [8.374, 0.665, 2.079], [1.761, 8.587, 7.932], [7.074, 5.738, 7.561], [7.29, 9.453, 7.628], [8.475, 3.703, 10.943], [4.419, 8.73, 2.633], [3.609, 5.359, 8.794], [8.688, 2.41, 7.985], [9.622, 9.598, 3.892], [9.087, 10.358, 9.885], [6.922, 9.02, 0.389], [3.144, 4.721, 3.933], [11.001, 1.362, 3.98], [10.632, 0.161, 6.956], [4.242, 0.023, 7.564], [5.956, 5.962, 11.123], [0.657, 7.167, 3.886], [1.981, 9.893, 5.112], [1.495, 11.223, 9.796], [2.823, 6.374, 1.325], [9.843, 8.074, 6.721], [8.704, 6.756, 1.788]], "La": [[0.195, 8.876, 1.04], [5.948, 0.925, 10.715], [2.811, 3.164, 11.16], [4.321, 7.421, 5.969], [3.139, 1.07, 2.791], [1.819, 2.867, 6.627], [6.373, 10.608, 4.535], [9.711, 4.616, 5.548], [0.013, 4.4, 2.04], [5.464, 3.416, 5.906]], "N": [[5.156, 10.054, 1.012], [0.896, 6.702, 1.763], [8.215, 5.529, 3.328], [10.9, 11.051, 10.654], [9.14, 8.709, 8.611], [7.69, 3.761, 6.853], [3.75, 6.711, 3.119], [9.993, 7.92, 2.81], [3.911, 5.597, 10.829], [3.66, 10.171, 3.863], [6.696, 4.155, 0.583], [6.88, 1.49, 3.202], [6.043, 10.888, 6.844], [8.992, 0.253, 8.16], [5.288, 4.361, 3.568], [3.121, 9.703, 6.929], [0.424, 3.255, 11.09], [1.972, 9.277, 9.827], [8.455, 9.146, 5.746], [6.593, 7.197, 1.526], [2.291, 3.884, 8.935], [10.327, 0.135, 2.43], [8.961, 8.364, 0.06], [0.231, 9.414, 6.781]], "O": [[2.548, 4.399, 1.891], [1.318, 0.648, 5.115], [3.172, 2.729, 4.367], [4.66, 2.105, 1.239], [9.837, 0.114, 5.071], [10.329, 2.197, 6.668], [7.514, 2.313, 9.708], [7.937, 10.036, 2.859], [2.032, 0.825, 0.322], [1.135, 0.798, 8.021], [2.062, 7.828, 5.241], [1.105, 5.131, 4.145], [9.027, 6.303, 7.565], [0.618, 9.36, 3.67], [5.472, 7.988, 10.452], [2.958, 7.01, 7.962], [6.931, 9.996, 9.653], [11.23, 6.481, 9.515], [5.376, 4.789, 8.188], [6.264, 5.899, 5.667], [6.284, 7.735, 7.564], [9.448, 5.439, 0.369], [9.597, 3.768, 9.179], [0.255, 4.491, 7.225], [1.001, 2.026, 2.448], [3.541, 4.973, 5.931], [9.188, 2.286, 0.949], [4.065, 11.143, 9.613], [7.463, 5.915, 9.713], [10.532, 6.841, 5.301], [10.185, 3.117, 3.828], [3.001, 8.441, 1.036], [5.799, 8.268, 4.076], [3.972, 1.888, 7.056], [7.865, 11.075, 0.339]]}}, "run_times": ["melt and quench on the learned potential PET-MAD-S 1.6 (with VASP's single points, to correct its pressure), 6 runs (97 to 102 atoms): 8,433 to 13,407 s each on 4 vCPUs (AMD EPYC).", "r²SCAN+rVV10 relaxation in VASP, 6 runs (97 to 102 atoms): 774 to 1,527 s each on 16 vCPUs (AMD EPYC, Intel Xeon).", "r²SCAN response to a field in VASP, 4 runs (97 to 102 atoms): 2,875 to 5,791 s each on 16 vCPUs (AMD EPYC, Intel Xeon).", "r²SCAN+rVV10 force constants in VASP, 4 runs (97 to 102 atoms): 816 to 2,062 s each on 16 vCPUs (AMD EPYC, Intel Xeon).", "r²SCAN+rVV10 elastic constants in VASP, 6 runs (97 to 102 atoms): 1,285 to 3,997 s each on 16 vCPUs (AMD EPYC, Intel Xeon).", "HSE06 levels in VASP, 4 runs (97 to 102 atoms): 435 to 543 s each on 16 vCPUs (AMD EPYC).", "r²SCAN optical spectrum in VASP, 4 runs (97 to 102 atoms): 816 to 1,554 s each on 16 vCPUs (AMD EPYC, Intel Xeon).", "a step, with no result: 4,953 s on 16 vCPUs (AMD EPYC)."]}